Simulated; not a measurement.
{"formula": "Ba2GaSbO6", "space_group": "Fm-3m", "property": "shifts of the vibrations at Γ with pressure", "method": {"name": "harmonic modes at Γ, from force constants by perturbation theory in r²SCAN, in cells with 2% less and more volume, with the shape and atoms relaxed", "program": "The DFT code, with our own scripts for the modes and their slopes", "known_error": "In our tests on 14 insulators without moments, half of 62 measured slopes, all under 10 cm⁻¹ per GPa, were met within 0.4, and nine in ten within 1.1."}, "notes": ["A Grüneisen parameter is −d ln ν/d ln V, and a slope is that times the frequency over the bulk modulus, both at zero pressure and 0 K.", "In our tests, two codes' Grüneisen parameters differed by up to 0.15 for lines above 170 cm⁻¹, and mostly by up to 0.4 for those from 90 to 150, and none under 90 was compared. For a line near 90 cm⁻¹ that pressure softens fast, they were −5.9 and −4.4.", "Polar modes are taken at their transverse frequencies.", "The values leave out spin–orbit coupling.", "The remaining notes are on the crystal's structure and ground state.", "The gap in r²SCAN is typically 20 to 30% too narrow, by our tests."], "structure": {"cell": {"a": 8.059}, "sites": [["Ba", "8c", 0.25, 0.25, 0.25], ["Ga", "4a", 0, 0, 0], ["Sb", "4b", 0.5, 0.5, 0.5], ["O", "24e", 0.2513, 0, 0]], "relaxed_in": "r²SCAN", "starting_structure": "a calculated one from the Alexandria database"}, "values": {"highest_mode_slope_cm-1_per_GPa": 7.5, "highest_mode_gruneisen_parameter": 1.66, "least_gruneisen_parameter_of_modes_from_50_cm-1": 1.03, "modes": [{"frequency_cm-1": 135, "symmetry": "T2g", "allowed_in": "Raman", "gruneisen_parameter": 1.8, "slope_cm-1_per_GPa": 1.5, "kinetic_energy_and_motion": "Ba 100%"}, {"frequency_cm-1": 155, "symmetry": "T1g", "allowed_in": "neither Raman nor infrared", "gruneisen_parameter": 2.1, "slope_cm-1_per_GPa": 2.1, "kinetic_energy_and_motion": "O 100%"}, {"frequency_cm-1": 158, "symmetry": "T1u", "allowed_in": "infrared", "gruneisen_parameter": 1.9, "slope_cm-1_per_GPa": 1.9, "kinetic_energy_and_motion": "Ba 50%, Sb 22%, Ga 17%"}, {"frequency_cm-1": 223, "symmetry": "T1u", "allowed_in": "infrared", "gruneisen_parameter": 3.14, "slope_cm-1_per_GPa": 4.4, "kinetic_energy_and_motion": "Ga 61%, O 34%"}, {"frequency_cm-1": 276, "symmetry": "T2u", "allowed_in": "neither Raman nor infrared", "gruneisen_parameter": 1.26, "slope_cm-1_per_GPa": 2.2, "kinetic_energy_and_motion": "O 100%"}, {"frequency_cm-1": 313, "symmetry": "T1u", "allowed_in": "infrared", "gruneisen_parameter": 1.03, "slope_cm-1_per_GPa": 2.0, "kinetic_energy_and_motion": "Sb 46%, O 45%"}, {"frequency_cm-1": 379, "symmetry": "T2g", "allowed_in": "Raman", "gruneisen_parameter": 1.06, "slope_cm-1_per_GPa": 2.5, "kinetic_energy_and_motion": "O 100%"}, {"frequency_cm-1": 392, "symmetry": "Eg", "allowed_in": "Raman", "gruneisen_parameter": 4.23, "slope_cm-1_per_GPa": 10.4, "kinetic_energy_and_motion": "O 100%; stretches Sb–O and Ga–O"}, {"frequency_cm-1": 568, "symmetry": "T1u", "allowed_in": "infrared", "gruneisen_parameter": 2.33, "slope_cm-1_per_GPa": 8.3, "kinetic_energy_and_motion": "O 94%; stretches Sb–O and Ga–O"}, {"frequency_cm-1": 720, "symmetry": "A1g", "allowed_in": "Raman", "gruneisen_parameter": 1.66, "slope_cm-1_per_GPa": 7.5, "kinetic_energy_and_motion": "O 100%; stretches Sb–O and Ga–O"}], "bulk_modulus_GPa": 159}, "ground_state": {"method": "r²SCAN", "program": "dft", "energy_above_hull_meV_per_atom": 0, "magnetic_order": "none"}, "notes_on_the_results": {"notes": ["A separate calculation of its harmonic spectrum, by frozen waves, found no imaginary mode at its own wavevectors."]}, "run_times": {"this_property": ["r²SCAN relaxation in a fixed cell, 3 runs (10 atoms, 7×7×7 k-mesh): from 8 s (1 step) to 13 s (3 steps) on 4 vCPUs (AMD EPYC), summing to 34 s.", "r²SCAN DFPT Γ-point phonons with their ground state, 3 runs (10 atoms, 6×6×6 k-mesh): 25 to 45 s each on 16 vCPUs (Intel Xeon), summing to 95 s.", "Together these used 28 vCPU-minutes."]}}